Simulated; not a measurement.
{"formula": "Co2Ni6Rh", "space_group": "C2/m", "property": "magnetic moments under pressure", "method": {"name": "r²SCAN, from cells of slightly less and more volume with the shape and atoms relaxed, at 0 K", "program": "dft", "known_error": "In our tests of r²SCAN on three strongly magnetic metals, the net moment's fall with pressure was within 12% of the measured one in two of them, but three times too small in YFe₂, and in 29 crystals whose d ln m/d ln V was 1 or more, another meta-GGA found no magnetic order in half, and typically differed by a factor of two in the rest."}, "notes": ["The remaining notes are on the crystal's structure and ground state.", "r²SCAN puts the magnetic metals Cr, Fe and Co too low in energy beside many of their compounds, so one that has been made can seem unstable, most of all where that element is among its competing phases.", "r²SCAN can give a metal moments that are too large, or that the real one lacks, and can choose the wrong order."], "caution": "The crystal's structure or ground state is in some doubt; see the notes after the results.", "values": {"log_moment_slope_with_log_volume": 0.54, "hydrostatic_bulk_modulus_GPa": 221}, "structure": {"cell": {"a": 7.996, "b": 3.489, "c": 7.55, "beta": 109.51}, "sites": [["Co", "4i", 0.3289, 0, 0.7691], ["Ni", "4i", 0.0004, 0, 0.6632], ["Ni", "4i", 0.3331, 0, 0.1151], ["Ni", "4i", 0.3328, 0, 0.4467], ["Rh", "2a", 0, 0, 0]], "relaxed_in": "r²SCAN", "starting_structure": "a calculated one from the Alexandria database"}, "ground_state": {"method": "r²SCAN", "program": "dft", "energy_above_hull_meV_per_atom": 18, "magnetic_order": "ferromagnetic"}, "notes_on_the_results": {"notes": ["With 2% less and more volume (steps of 0.02 in ln V), and the shape and atoms relaxed, in the same magnetic order, the pressure changes by +4.63 and −4.19 GPa, which is a bulk modulus of 221 GPa. Each 1% of volume changes a by 0.37%, b by 0.29% and c by 0.36%, and the angles too.", "The integral of the spin density's size, which is 1.22 μB per atom, changes by −1.11% when squeezed and by +1.06% when stretched, so d ln m/d ln V is 0.54. The net moment changes by −0.079 and +0.075 μB per formula unit.", "The remaining notes are on the crystal's structure and ground state.", "The ground state leaves out spin–orbit coupling, which is strong on Rh, and can change or remove the moments, and with them the order and any gap."]}, "run_times": {"this_property": ["r²SCAN relaxation in a fixed cell, 9 runs (9 atoms, 980 k-points, spin-polarised): from 18 s (1 step) to 93 s (4 steps) on 16 vCPUs, summing to 8.7 min."]}}